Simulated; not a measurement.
{"formula": "CaAg2SiSe4", "space_group": "I222", "property": "point defect", "of": {"defect": "Ag on Ca's site"}, "method": {"name": "r²SCAN+rVV10 supercell at one k-point, searched from several starting structures in PBEsol, corrected for its size, and set against HSE06's band edges", "program": "VASP 6.6.1, with our DFT code for the band edges and the permittivity, and pydefect 0.10.1 for the correction"}, "notes": ["Charges from +1 to −3 were calculated, in a supercell of 48 atoms whose images lie 10.4 Å apart. There, at one mean-value k-point, away from Γ, VASP relaxed 17 defect structures with PBEsol, and then, with r²SCAN+rVV10, the best at each charge that the defect held. A relaxation stops, often at its first step in the second functional, once it is predicted to gain under 4 meV more in the first or 8 meV in the second, and that gain is counted. One that runs out of steps may have up to 50 meV left. The size correction (after Kumagai and Oba) uses a static permittivity of 11.0 to 18.7 by axis.", "Only the nearest neighbours are listed, so longer bonds may be left out.", "The remaining notes are on the crystal's structure and ground state.", "r²SCAN+rVV10 puts Cu's and Ag's filled d levels too high, so such a compound's gap is typically 0.6 to 1.1 eV too narrow, and can close."], "caution": "Some of these results are doubtful; see the notes after them.", "values": {"stable_charges": null, "transition_levels": null, "formation_energy_with_fermi_level_at_valence_band_top_eV": null, "formation_energy_with_fermi_level_in_mid_gap_eV": null}, "structure": {"cell": {"a": 7.099, "b": 7.331, "c": 7.322}, "sites": [["Ag", "4g", 0, 0.2983, 0], ["Ca", "2b", 0.5, 0, 0], ["Si", "2c", 0, 0, 0.5], ["Se", "8k", 0.1851, 0.1773, 0.318]], "relaxed_in": "r²SCAN+rVV10", "starting_structure": "a calculated one, made by putting other elements into a structure from the Materials Project or the Crystallography Open Database and relaxing it with the learned potential PET-OMat"}, "ground_state": {"method": "r²SCAN+rVV10", "program": "our DFT code", "energy_above_hull_meV_per_atom": 42, "magnetic_order": "none"}, "notes_on_the_results": {"notes": ["The band edges are HSE06's, by our DFT code, 0.8 eV apart. Aligned by the mean electrostatic potential, HSE06's valence-band top lies 0.30 eV below r²SCAN+rVV10's, and its conduction-band bottom 0.18 eV above r²SCAN+rVV10's, whose gap is 0.32 eV with the supercell's settings. Unless it is said below, a deep level stays put while those edges move, so its depth changes by that edge's shift.", "The defect's levels aren't settled, since at a charge of −3 the whole cell rearranged. Started from the same rearrangement, the perfect supercell gains nothing that matters in PBEsol, so the rearrangement is the defect's own, and reaches too far for this cell.", "The study goes on without counting those runs of the defect, so none of the numbers below is settled. That leaves no calculated state at a charge of −3, though one there may be stable. It may lie far lower, so any formation energy below may be far too high, and any charge beyond those that were calculated is a guess. As the Fermi level rises through the gap, the defect's charge goes from 0 to −1. (0/−1) is shallow: no deeper state of its hole was found, and a hydrogen-like model with a calculated band mass of 0.32 free-electron masses binds it by roughly 0.02 eV.", "At a charge of −1, it has 4 Se at 2.65 to 3.20 Å, 2 Ag at 2.94 to 3.03 Å and 2 Si at 3.80 to 3.84 Å, where Ca had 8 Se at 3.02 to 3.48 Å and 2 Si at 3.67 Å (of which 4 Se are now 3.69 to 4.60 Å away), and lies 1.1 Å off the site.", "Formation energy, not settled: −0.93 eV with the Fermi level in mid-gap (−0.55 eV at the valence-band top and −1.33 eV at the conduction-band bottom), under the conditions of growth that favour the defect most, with chemical potentials, counted from the elements at 0 K, of −0.24 eV for Ag and −4.67 eV for Ca, in equilibrium with elemental Se, solid CaSe from the Materials Project, solid SiSe₂ (structure by analogy) and solid Ag₈SiSe₆ from Alexandria. Under the conditions that favour it least, it costs 0.24 eV more. Where the energy is below zero, the defect would form until it had moved the Fermi level. These energies put the crystal 42 meV per atom above its competing phases of other formulas, so it is taken as level with them, which narrows the chemical potentials' range or fixes them.", "At a charge of −3 at least one starting structure didn't settle, or rearranged the whole cell, and is left out. Where Ag has a partly filled d or f shell, its levels are less sure, since r²SCAN misplaces such a shell.", "These further numbers aren't settled. A state at a charge of −3 isn't counted, since the whole cell rearranged. If it is counted, then by r²SCAN+rVV10's own states, at −1 and −3, the uncounted state at a charge of −3 misses being stable by 1.23 eV. A carrier in a wide orbital is counted from its band edge there, and moves with it from r²SCAN to HSE06. The energy of so spread an electron depends on the cell. At its one k-point, the perfect crystal's lowest empty level lies 0.50 eV above the conduction-band bottom."], "on_the_method": {"known_error": "This sort of defect wasn't checked systematically, but donors' levels deeper than 0.1 eV were 0.4 eV from measured ones on average, and anion vacancies' 0.6 eV; formation energies were 0.5 eV off for Schottky and Frenkel pairs, nearly all in halides, and a like calculation of neutral oxygen vacancies was 0.8 eV off."}}, "run_times": {"this_property": ["Our DFT code, r²SCAN single point, 2 runs (8 atoms): 9 s (4×4×4 k-mesh) and 13 s (192 k-points) on 4 vCPUs (AMD EPYC).", "Our DFT code, r²SCAN single point with band energies, 2 runs (8 atoms, 108 k-points): 13 s (bands at 8 k-points) and 32 s (bands at 102 k-points) on 4 vCPUs (AMD EPYC).", "Our DFT code, HSE06 single point, 2 runs (8 atoms, 96 k-points): 8.1 to 8.9 min each on 16 vCPUs.", "Our DFT code, r²SCAN single point with band energies (8 atoms, 108 k-points, bands at 4 k-points): 13 s on 4 vCPUs (AMD EPYC).", "Our DFT code, r²SCAN DFPT Γ-point phonons, permittivity and Born charges with their ground state (8 atoms, 108 k-points, 500-point k-mesh for the density and further k-points of its own for the field's response): 3.3 min on 4 vCPUs (AMD EPYC 9R45).", "pydefect, finite-size charge corrections, 16 runs: 2 s each on 4 vCPUs, summing to 32 s.", "Its runs, timed or not, include those on the perfect crystal, and any on an element, but not those behind its hull of competing phases."]}}